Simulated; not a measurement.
{"formula": "MnTiO3", "space_group": "R-3", "property": "the optical frequencies, with the atoms that move in each", "method": {"name": "lattice dynamics at Γ, starting from the crystal as relaxed in MS2", "program": "VASP 6.6.1", "run_in": "MS2", "as_run": ["VASP calculated the vibrations at Γ from displacements in MS2, for the relaxed crystal, in its magnetic order."], "in_general": "The harmonic frequencies at the zone centre of the primitive cell are calculated in the ground state's own method and magnetic order, for a metal or an insulator. They leave out the longitudinal shift, anharmonicity and the rest of the zone, so they can't show that a crystal is stable. Against 15 or more crystals' measurements, r²SCAN's and HSE06's highest frequency was typically 2 or 3% off, more if soft. Our DFT code gives the force constants, or VASP the forces on displaced atoms, from which our own scripts take them. The scripts impose the crystal's symmetry and the acoustic sum rule, and find the modes."}, "notes": ["VASP calculated the vibrations at Γ from displacements in MS2, for the relaxed crystal, in its magnetic order."], "structure": {"cell": {"a": 5.11, "c": 14.212}, "sites": [["Mn", "6c", 0, 0, 0.1424], ["Ti", "6c", 0, 0, 0.3526], ["O", "18f", 0.0159, 0.374, 0.9221]], "relaxed_in": "MS2", "starting_structure": "a measured one from the Crystallography Open Database"}, "values": {"lowest_optical_vibration_at_Γ_in_cm⁻¹": 161, "highest_vibration_at_Γ_without_the_longitudinal_shift_in_cm⁻¹": 654}, "notes_on_the_results": {"notes": ["Optical vibrations at Γ in cm⁻¹, each with the element that has the largest share of its kinetic energy: 161 (89% Mn), 189 (×2, 91% Mn), 209 (×2, 58% Mn), 220 (53% Mn), 234 (88% Ti), 257 (×2, 94% O), 284 (×2, 74% O), 329 (×2, 54% Ti), 354 (98% O), 359 (72% O), 401 (×2, 92% O), 456 (×2, 72% O), 470 (99% O), 474 (57% O), 504 (×2, 87% O), 588 (×2, 87% O), 639 (99% O), 654 (95% O). In a polar crystal these are the transverse frequencies.", "Each element's frequency in cm⁻¹, if one of its atoms moved in every primitive cell, all in step, with the other atoms held, as a root mean square over sites and directions: Mn 194, Ti 333 and O 433. The root mean square of all the frequencies at Γ, with the three acoustic ones as zero, is 377 cm⁻¹."]}, "run_times": {"this_calculation": ["VASP, MS2 forces in one displaced cell for Γ phonons, 10 runs (10 atoms, 162 k-points, spin-polarised): 6.1 to 11 min each on 16 vCPUs, summing to 77 min."]}}